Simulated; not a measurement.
{"formula": "SbP5", "space_group": "P2_1/m", "property": "electric field gradients and quadrupole couplings", "method": {"name": "r²SCAN", "program": "dft", "known_error": "In our tests on 74 crystals, 83 quadrupole couplings of various elements lay typically 10% from the measured ones, and within 25% four times in five, though small ones can be far off."}, "notes": ["The gradients are for atoms at rest. Vzz is the tensor's principal value of largest size. A coupling is the size of eQVzz/h, for the isotope's tabulated quadrupole moment Q (Stone, IAEA, INDC(NDS)-0833, 2021). A site's number counts its element's sites in the structure's order.", "Spin–orbit coupling is left out, which can move the gradients at and beside Sb. In our tests it moved some heavy elements' by next to nothing, and Bi's in Bi₂Se₃ by over half."], "caution": "Some of these results are doubtful; see the notes after them.", "values": {"sites": {"Sb": {"Vzz_1e21_V_per_m2": -11.5, "asymmetry": 0.89, "Vzz_axis": "at 19° to its shortest bond (to P)", "isotope": "121Sb", "quadrupole_coupling_size_MHz": 151, "highest_NQR_line_MHz": 40.7}, "P1": {"Vzz_1e21_V_per_m2": -7.34, "asymmetry": 0.17}, "P2": {"Vzz_1e21_V_per_m2": -5.58, "asymmetry": 0.82}, "P3": {"Vzz_1e21_V_per_m2": -8.11, "asymmetry": 0.17}}}, "structure": {"cell": {"a": 4.856, "b": 9.534, "c": 5.757, "beta": 103.82}, "sites": [["Sb", "2e", -0.0358, 0.25, 0.4714], ["P", "2e", 0.2993, 0.25, 0.907], ["P", "4f", 0.2886, 0.515, 0.3835], ["P", "4f", 0.3707, 0.587, 0.0443]], "relaxed_in": "r²SCAN", "starting_structure": "a calculated one from the Open Quantum Materials Database"}, "ground_state": {"method": "r²SCAN", "program": "dft", "energy_above_hull_meV_per_atom": 94, "magnetic_order": "none"}, "notes_on_the_results": {"notes": ["By Löwdin's projections, Sb's p orbital along the axis of Vzz holds 0.94 electrons, and the two across it 0.87 each on average. These counts move charge from anions to cations, so they compare only between sites with like neighbours, and to about 0.03 electron. In our tests an imbalance of under 0.2 electron followed the gradient poorly.", "At P1, P2 and P3, a coarser mesh of k-points may change the gradient by up to a quarter, or by 0.04 × 10²¹ V/m² where it is small.", "Where the asymmetry is near 1, Vzz's sign and axis say little."]}, "run_times": {"this_property": ["r²SCAN single point with electric field gradients, 2 runs (12 atoms): 11 s (336 k-points) and 18 s (780 k-points) on 16 vCPUs (Intel Xeon).", "r²SCAN single point (12 atoms, 336 k-points): 12 s on 16 vCPUs (Intel Xeon).", "Together these used 11 vCPU-minutes."]}}